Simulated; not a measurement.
{"formula": "La2Rh3IrAs4", "space_group": "P-4m2", "property": "plasma frequency and Fermi velocity", "method": {"name": "r²SCAN", "program": "The DFT code and BoltzTraP2 26.3.1", "known_error": "In our tests on 28 metals, its plasma frequencies missed the measured ones by 13% in the median and were mostly too high, most of all in the magnets Fe and FeSn, at 1.7 and 2.6 times the measured."}, "notes": ["BoltzTraP2 interpolated the bands from 680 irreducible k-points. The sums over the Fermi surface are at 300 K, without spin–orbit coupling. The plasma frequency is Drude's, unscreened. All electrons are taken to have one mean free path λ, which isn't calculated. Correlations that make electrons heavier are left out.", "These are the figures of the magnetic order that is given, and can change much with that order."], "caution": "The crystal's structure or ground state is in some doubt; see the notes after the results.", "structure": {"cell": {"a": 4.33, "c": 9.918}, "sites": [["La", "2g", 0, 0.5, 0.2554], ["Rh", "1a", 0, 0, 0], ["Rh", "2g", 0, 0.5, 0.6163], ["Ir", "1b", 0.5, 0.5, 0], ["As", "1c", 0.5, 0.5, 0.5], ["As", "1d", 0, 0, 0.5], ["As", "2g", 0, 0.5, 0.8646]], "relaxed_in": "r²SCAN", "starting_structure": "a calculated one from the Alexandria database"}, "values": {"plasma_frequency_eV": 3.2, "rms_fermi_velocity_1e5_m_per_s": 3.67, "resistivity_times_mean_free_path_1e-16_ohm_m2": 19.1, "lowest_plasma_frequency_eV": 2.26, "highest_plasma_frequency_eV": 3.57, "resistivity_times_mean_free_path_along_best_axis_1e-16_ohm_m2": 15.5, "resistivity_times_mean_free_path_along_worst_axis_1e-16_ohm_m2": 35.1, "spin_polarisation_of_current_percent": -5}, "ground_state": {"method": "r²SCAN", "program": "dft", "energy_above_hull_meV_per_atom": 18, "magnetic_order": "ferromagnetic", "kind_of_order_is_decided_in_this_method": false}, "notes_on_the_results": {"notes": ["The plasma frequency is 3.57 eV in the ab plane and 2.26 along c, with a root mean square of 3.20.", "The resistivity times λ is 15.5 × 10⁻¹⁶ Ω m² in the ab plane and 35.1 along c, with a harmonic mean of 19.1.", "The mean plasma frequency is 2.20 eV for the majority spin and 2.32 eV for the minority spin, which add in squares. In these sums the two spins have 0.32 and 0.22 states per eV and atom, with root-mean-square velocities of 3.27 and 4.18 × 10⁵ m/s. With one relaxation time, the current's spin polarisation is 5%, in favour of the minority spin.", "The remaining notes are on the crystal's structure and ground state.", "The magnetic order is undecided, since the lowest states are too close to rank with confidence. DFT often gives a metal weak moments that the real one lacks, so this one's may not be real."]}, "run_times": {"this_property": ["r²SCAN single point with band energies, 7 runs (10 atoms, 512 k-points, spin-polarised): from 24 s (bands at 50 k-points) to 86 s (bands at 680 k-points) on 16 vCPUs, summing to 6.9 min.", "BoltzTraP2, band interpolation and Boltzmann transport, 4 runs (10 atoms, 13 bands): from 5 s (50 irreducible k-points) to 8 s (680 irreducible k-points) on 4 vCPUs (Intel Xeon), summing to 24 s.", "Together these used 1.9 vCPU-hours."]}}